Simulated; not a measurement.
{"formula": "La3Ti2O7", "space_group": "Fmmm", "property": "altermagnetism and spin splitting", "method": {"name": "r²SCAN+U (U = 1.4 eV on Ti)", "program": "dft", "known_error": "Its classing of a given order agreed with a second analysis for all 137 antiferromagnets in our tests, so it is as sure as the calculated order and structure."}, "notes": ["These values belong to the calculated collinear order, which may well not be the real one, and another order would have others.", "The remaining notes are on the crystal's structure and ground state.", "r²SCAN+U can choose the wrong magnetic order, or give one to a crystal that really has none.", "A U can give moments to a compound with one d electron that really has none, as it does the metal SrVO₃, and VO₂, whose ions really pair.", "With a U, an order of the d orbitals can distort a crystal far more than it really does."], "caution": "The crystal's structure or ground state is in some doubt; see the notes after the results.", "structure": {"cell": {"a": 5.434, "b": 5.735, "c": 20.561}, "sites": [["La", "4a", 0, 0, 0], ["La", "8i", 0, 0, 0.1843], ["Ti", "8i", 0, 0, 0.4021], ["O", "4b", 0, 0, 0.5], ["O", "8i", 0, 0, 0.2973], ["O", "16j", 0.25, 0.25, 0.0977]], "relaxed_in": "r²SCAN+U (U = 1.4 eV on Ti)", "starting_structure": "a calculated one from the Alexandria database"}, "values": {"is_altermagnet": false, "largest_spin_moment_within_a_sphere_μB": 0.58}, "ground_state": {"method": "r²SCAN+U", "program": "dft", "energy_above_hull_meV_per_atom": 104, "magnetic_order": "antiferromagnetic"}, "notes_on_the_results": {"notes": ["In the calculated order, spins are opposed in all of the Ti–Ti pairs at 3.95 Å and in all at 4.03 Å. The real crystal's pattern can be another.", "It isn't an altermagnet, since a translation takes one spin's atoms to the other's, which makes the two spins' bands the same at every k-point. None of the orders that were searched is one.", "The remaining notes are on the crystal's structure and ground state.", "The crystal's relaxation began in space group I4/mmm with 12 atoms in the primitive cell, and didn't keep that symmetry.", "The lowest calculated mixture of competing phases rests on the fitted energy of Ti, with which that metal's compounds are usually off by 0.1 eV for each of its atoms, and seldom by over 0.3. Alloys and other metal-rich compounds of Ti are left out in r²SCAN+U, and one of them might lower the mixture.", "The crystal comes out as a metal with its U, which suits insulators: a U favours moments, and an order of charges or orbitals that would open a gap can be missed."]}}